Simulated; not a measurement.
{"formula": "CaSn2Se4", "space_group": "Cmcm", "property": "optical response and colour of a metal", "method": {"name": "r²SCAN+rVV10", "program": "dft", "known_error": "In our tests on 21 metals, its reflectance near 633 nm missed the measured one by 4 percentage points in the median, but by 19 to 28 in copper, TiN and AuAl₂, and in an earlier test by 38 in VN."}, "notes": ["The spectrum is that of independent particles, without local fields or spin–orbit coupling. The free electrons' damping isn't calculated, but taken as 0.1 eV. The transitions between bands are smeared by 0.1 eV, and their lifetimes, which would smooth peaks and dips, are left out.", "A reflectance is a flat surface's at normal incidence, and the colour is that of its mirror reflection in daylight. They and ε are means over polarisations. The film is free-standing and has that mean ε, and the sunlight is AM1.5G. The sphere is far smaller than the wavelength, and a value for a range is a mean over photon energy.", "The lowest plasmon is taken as the first energy at which ε₁ rises through zero with an ε₂ under 2, or under 5 if that zero is sharp. The strongest peak of energy loss can lie far higher."], "values": {"unscreened_plasma_energy_of_free_electrons_eV": 1.77, "least_unscreened_plasma_energy_over_polarisations_eV": 0.91, "polarisation_of_plasmon_and_onset": "along a", "lowest_plasmon_eV": 1.22, "interband_onset_eV": null, "width_of_clear_window_above_plasmon_eV": 0.0, "reflectance_percent": {"450 nm": 41, "550 nm": 32, "633 nm": 31, "650 nm": 31}, "permittivity_at_633_nm": {"ε1": 11, "ε2": 4.7}, "interband_ε2": {"0.5 eV": 22, "0.75 eV": 12, "1 eV": 8.6, "1.25 eV": 3.6, "1.5 eV": 2.6, "2 eV": 5.0, "3 eV": 12, "5 eV": 12}, "colour_CIELAB": {"L*": 64, "a*": 1, "b*": -9, "C*": 9}, "sunlight_absorbed_by_an_opaque_piece_percent": 65, "daylight_through_a_10_nm_film_percent": 49, "width_of_hyperbolic_range_eV": 0.16, "absorption_of_a_small_sphere_in_water_um2_per_um3": {"400 to 700 nm": 7.3, "700 to 1350 nm": 6.9}, "mean_interband_ε2_from_800_to_2500_nm": 8.8}, "structure": {"cell": {"a": 4.026, "b": 13.071, "c": 13.801}, "sites": [["Ca", "4c", 0, 0.113, 0.25], ["Sn", "8f", 0, 0.3686, 0.0698], ["Se", "4a", 0, 0, 0], ["Se", "4c", 0, 0.4538, 0.25], ["Se", "8f", 0, 0.2729, 0.6163]], "relaxed_in": "r²SCAN+rVV10", "starting_structure": "a calculated one from the Alexandria database"}, "ground_state": {"method": "r²SCAN+rVV10", "program": "dft", "energy_above_hull_meV_per_atom": 84, "magnetic_order": "none"}, "notes_on_the_results": {"notes": ["The free electrons' plasma energy is 1.77 eV (2.6 along a, 0.9 along b and 1.4 along c). The plasmon is given for light polarised along a, where the crystal conducts best. With the transitions between bands, the lowest plasmon lies at 1.22 eV, where that polarisation's ε₁ rises through zero and ε₂, with the free electrons' part, is 1.6. By axis, the lowest plasmons are: 1.22 eV along a, none under 8 eV (a zero at 0.14 eV is too damped) along b and none under 8 eV (a zero at 0.22 eV is too damped) along c.", "Up to 8 eV, the mean ε₂ of the transitions between bands has a local peak of 15 at 4.6 eV. For light polarised along a, the ε₂ of the transitions between bands is already over 1 at 0.3 eV, the lowest energy that is looked at, so no onset is given. But it falls under 1 higher up. Counting only energies below 5 eV, it stays there longest from 1.28 eV, and that stretch ends at 1.51 eV. It is over 1 at the plasmon, so no clear window, in which it would stay under 1, opens there.", "At 633 nm, depending on the polarisation, it reflects 30% along a, 31% along b and 33% along c, a contrast of 3 points.", "Between 0.5 and 5 eV, a small sphere of it in water absorbs with its most prominent peak at 1.12 eV, where its cross-section for each volume is 19 μm² per μm³ and ε is −3.0 + 2.4i for the polarisation that absorbs most. By 5 eV that cross-section has risen further, to 45. The sphere's plasmon needs ε₁ near −3.5 and a small ε₂.", "From 0.68 eV to 0.84 eV the crystal is hyperbolic: ε₁ is negative for one polarisation and positive for another, and in both larger in size than ε₂. The loss matters least at 0.77 eV, where ε is −20 + 14i along a, 21 + 14i along b and −2.9 + 9.3i along c. Its lower end is set by the negative ε₁, and just beyond it ε is −24 + 24i along a. Its upper end is set by the positive ε₁, and just beyond it ε is 18 + 19i along b."]}, "run_times": {"this_property": ["r²SCAN+rVV10 single point with independent-particle optics (14 atoms, 192 k-points, 214 bands, k·p interpolation between the k-points): 67 s on 16 vCPUs (AMD EPYC)."]}}